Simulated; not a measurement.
{"formula": "SrRu2O6", "space_group": "P-31m", "property": "Raman spectrum", "method": {"name": "harmonic modes at Γ, from force constants by displacements in r²SCAN, and Raman tensors by perturbation theory in PBEsol, with Placzek's formula for a powder's areas at 532 nm and 300 K, off resonance", "program": "The DFT code, with our own scripts for the modes, their symmetries and their areas", "known_error": "In our tests on 11 magnets with a gap, ten of them with a U, half of 62 measured Raman lines were met within 1.2%, and nine in ten within 3.8%."}, "notes": ["Strongest means of largest area. Widths aren't calculated, and a narrow line may stand taller.", "At third order the DFT code takes a magnet only in a GGA without a U, whose gap is usually far too narrow, and the response may then be several times too large. So the lines' areas, the permittivity and any longitudinal frequency are unsettled, and nothing that rests on them counts as a value.", "Scattering by magnons is left out.", "The remaining notes are on the crystal's structure and ground state.", "r²SCAN can choose the wrong magnetic order, or give one to a crystal that really has none."], "caution": "Some of these results are doubtful; see the notes after them.", "values": {"lines_allowed_by_symmetry": 6, "strongest_line_cm-1": null, "strongest_line_percent_of_area": null, "strongest_line_efficiency_1e-9_per_cm_per_sr": null, "total_efficiency_1e-9_per_cm_per_sr": null, "lines": [{"frequency_cm-1": 220, "symmetry": "Eg", "area_percent_of_strongest": null, "kinetic_energy_and_motion": "O 90%"}, {"frequency_cm-1": 329, "symmetry": "A1g", "area_percent_of_strongest": null, "kinetic_energy_and_motion": "O 100%"}, {"frequency_cm-1": 334, "symmetry": "Eg", "area_percent_of_strongest": null, "kinetic_energy_and_motion": "Ru 77%, O 23%"}, {"frequency_cm-1": 542, "symmetry": "Eg", "area_percent_of_strongest": null, "kinetic_energy_and_motion": "O 99%; stretches Ru–O"}, {"frequency_cm-1": 581, "symmetry": "Eg", "area_percent_of_strongest": null, "kinetic_energy_and_motion": "O 88%; stretches Ru–O"}, {"frequency_cm-1": 649, "symmetry": "A1g", "area_percent_of_strongest": null, "kinetic_energy_and_motion": "O 100%; stretches Ru–O"}], "optical_modes_by_where_symmetry_allows_them": {"Raman": "2A1g + 4Eg", "infrared": "3A2u + 4Eu", "neither Raman nor infrared": "A1u + 2A2g"}, "mean_electronic_permittivity_in_PBEsol": null}, "structure": {"cell": {"a": 5.216, "c": 5.254}, "sites": [["Sr", "1a", 0, 0, 0], ["Ru", "2d", "1/3", "2/3", 0.5], ["O", "6k", 0.379, 0, 0.2998]], "relaxed_in": "r²SCAN", "starting_structure": "a calculated one from the Materials Project"}, "ground_state": {"method": "r²SCAN", "program": "dft", "energy_above_hull_meV_per_atom": 0, "magnetic_order": "antiferromagnetic"}, "notes_on_the_results": {"notes": ["By the unsettled areas, the line of largest area, at 581 cm⁻¹ and of symmetry Eg, has an efficiency of 389834 × 10⁻⁹ per cm and steradian, and 37% of the area of all the lines. Together, they have 1065793 in the same unit.", "The line at 649 cm⁻¹ is 83% as strong as the strongest, so a small error could make them change places.", "The Raman tensors hadn't quite settled with the k-points and the real-space grids. The DFT code bounds their error by 18% of the largest entry, and a strength goes as their square.", "With a least direct gap of only 0.39 eV in PBEsol, the Raman strengths are rough, and in our test a gap of 1.2 eV gave ZnO the wrong strongest line. They grow fast as a gap narrows, so any error in the gap shows in them, and a laser of 2.33 eV that is near the real gap, or above it, gives other strengths, by resonance.", "A separate calculation of its harmonic spectrum, by frozen waves, found no imaginary mode at its own wavevectors.", "The remaining notes are on the crystal's structure and ground state.", "Without a U, the gap in r²SCAN of a compound with moments on an open d shell can be several times too narrow.", "The ground state leaves out spin–orbit coupling, which is strong on Ru, and can change or remove the moments, and with them the order and any gap."]}, "run_times": {"this_property": ["r²SCAN finite-difference Γ-point phonons with their ground state (18 atoms, 108 k-points, spin-polarised): 5.6 min on 16 vCPUs (AMD EPYC).", "PBEsol single point, 3 runs (18 atoms, spin-polarised): from 4 s (48 k-points) to 7 s (196 k-points) on 4 vCPUs (AMD EPYC), summing to 17 s.", "PBEsol DFPT Raman tensors and χ⁽²⁾ with their ground state (18 atoms, 75 k-points, 144-point k-mesh for the field's response in a reduced basis, spin-polarised): 16 min on 16 vCPUs (AMD EPYC).", "PBEsol single point with band energies, 2 runs (18 atoms, 196 k-points, spin-polarised): 5 s (bands at 16 k-points) and 11 s (bands at 70 k-points) on 16 vCPUs (AMD EPYC).", "Together these used 5.7 vCPU-hours."]}}